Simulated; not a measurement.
{"formula": "CsRbF3", "space_group": "Cm", "property": "relaxed structure and formation energy", "method": {"name": "r²SCAN", "program": "dft", "known_error": "On oxides and halides in our tests, it missed measured formation enthalpies by 0.07 eV per atom and volumes by 1% on average. Its competing phases and elements may have used any of our builds. Put on one zero, their energies agreed within 0.13 meV per atom in nine of ten, but about one magnetic run in fifty ended in another state."}, "notes": ["The hull is built from a list of measured and predicted phases of these elements, in the same method. Most of those were relaxed by a learned potential and then loosely by DFT, which in a few left the potential's cell as it was.", "A label such as F1 counts that element's sites, in the structure's order.", "The formation energy is relative to bcc Cs, bcc Rb and F₂ molecules.", "Where the moments lie on non-metals, the gap in r²SCAN can be far narrower than a hybrid functional's.", "r²SCAN can choose the wrong magnetic order, or give one to a crystal that really has none."], "caution": "Some of these results are doubtful; see the notes after them.", "structure": {"cell": {"a": 7.84, "b": 4.091, "c": 7.984, "beta": 119.46}, "sites": [["Cs", "2a", 0, 0, 0], ["Rb", "2a", 0.4294, 0, 0.5372], ["F", "2a", 0.2045, 0, 0.7593], ["F", "2a", 0.6372, 0, 0.3385], ["F", "2a", 0.8195, 0, 0.2399]], "relaxed_in": "r²SCAN", "before_relaxation": {"source": "a calculated one from the Alexandria database", "space_group": "Cm", "cell": {"a": 7.328, "b": 4.705, "c": 7.343, "beta": 102.61}, "sites": [["Cs", "2a", 0, 0, 0], ["Rb", "2a", 0.4222, 0, 0.451], ["F", "2a", 0.7073, 0, 0.2312], ["F", "4b", 0.2083, 0.2106, 0.7082]]}}, "values": {"formation_energy_eV_per_atom": -2.35, "energy_above_hull_meV_per_atom": 27, "cohesive_energy_eV_per_atom": 3.16, "band_gap_eV": 1.47, "gap_is_direct": true, "least_direct_gap_eV": 1.47, "density_g_per_cm3": 4.1, "volume_Å3_per_atom": 22.3, "magnetic_order": "ferromagnetic", "kind_of_order_is_decided_in_this_method": false, "net_moment_μB_per_formula_unit": 1.0, "dimensions_of_bonding": 3, "is_polar": true, "nearest_neighbours_Å": {"F–F": 1.94, "Rb–F": 2.78, "Cs–F": 2.89}, "neighbours": {"Cs": "8 F at 2.89 to 3.13 Å", "Rb": "8 F at 2.78 to 3.05 Å", "F1": "3 Rb (2 at 2.87 and 1 at 3.05 Å) and 3 Cs (2 at 2.98 and 1 at 3.05 Å)", "F2": "1 F at 1.94 Å, 3 Rb (1 at 2.78 and 2 at 2.89 Å) and 2 Cs at 3.13 Å", "F3": "1 F at 1.94 Å, 3 Cs (1 at 2.89 and 2 at 3.07 Å) and 2 Rb at 2.92 Å"}, "shortest_distances_of_other_pairs_Å": {"Cs–Rb": 3.94}, "lowest_mixture_of_other_formulas": [{"formula": "CsF2", "space_group": "I4/mmm", "share_of_atoms": 0.6, "formation_energy_eV_per_atom": -2.049, "structure_is_from": "Alexandria"}, {"formula": "RbF", "space_group": "Fm-3m", "share_of_atoms": 0.4, "formation_energy_eV_per_atom": -2.87, "structure_is_from": "the Materials Project"}], "energy_above_that_mixture_meV_per_atom": 27}, "notes_on_the_results": {"notes": ["DFT reaches this structure both by itself and after a learned potential has taken the relaxation's first steps. No distortion of lower symmetry was looked for, except any that an order of spins or orbitals brings, so the crystal may be unstable against one.", "Another structure of this formula, one from Alexandria in space group Cm too but with its atoms arranged differently, lies 16 meV per atom above the crystal.", "The magnetic order is undecided, since the lowest states are too close to rank with confidence.", "The gap depends on the order: in r²SCAN and on the same k-points, another state, with opposed spins and no net moment, has a gap that is 0.09 eV wider.", "The band gap is direct, at the zone-boundary point k = (1, 0, −1). Both edges of the gap belong to the minority spin. The valence bands are as high at a point near k = (0.57, 0.43, −0.22), to within 0.01 eV. Here k is in the reciprocal axes of the conventional cell."]}, "run_times": {"relaxation_and_ground_state": ["The learned potential PET-MAD, first guess at the structure, which DFT may not use (5 atoms): 14 s on 4 vCPUs (Intel Xeon).", "r²SCAN single point, 21 runs: from 7 s (5 atoms, 96 k-points, light settings) to 39 s (5 atoms, 400 k-points, spin-polarised) on 4 vCPUs (Intel Xeon), summing to 6.3 min.", "r²SCAN single point, 9 runs (spin-polarised): from 4 s (10 atoms, 128 k-points, light settings) to 24 s (10 atoms, 200 k-points) on 16 vCPUs, summing to 96 s.", "r²SCAN relaxation, 5 runs (spin-polarised): from 6 s (10 atoms, 48 k-points, 9 steps) to 51 s (5 atoms, 375 k-points, 10 steps) on 16 vCPUs, summing to 89 s.", "r²SCAN relaxation, 2 runs (5 atoms, spin-polarised): 16 s (96 k-points, 2 steps) and 21 s (72 k-points, 4 steps) on 4 vCPUs (Intel Xeon).", "r²SCAN single point, 2 runs (spin-polarised, light settings): 30 s (10 atoms, 50 k-points) and 65 s (5 atoms, 96 k-points) on 4 vCPUs (Intel Xeon).", "r²SCAN single point with band energies, 3 runs (5 atoms, 405 k-points, spin-polarised): from 13 s (bands at 15 k-points) to 25 s (bands at 83 k-points) on 16 vCPUs (Intel Xeon), summing to 57 s.", "Together these used 99 vCPU-minutes."]}}